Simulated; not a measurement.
{"formula": "Sc2TeO6", "space_group": "P321", "property": "orbital make-up of the electronic states", "method": {"name": "r²SCAN, with Löwdin's projections of the states", "program": "our DFT code", "known_error": "In our tests on 61 crystals, our DFT code and VASP agreed within 0.05 eV on a centre and 1 point on a share nine times in ten, but another choice of orbitals often changes a share by 10 to 60% of itself, and typically moves a centre by 0.1 eV, or by 0.3 for an early metal's d and 0.7 for a metal's p."}, "notes": ["Our DFT code projects the states on free atoms' orbitals, made orthogonal by Löwdin's method, and our own script averages over energy, so counts and shares are approximate.", "A shell's centre is the mean energy of the middle 80% of its filled states, over all its element's atoms, and its marks are the means around their 10% and 90% points. Its count includes its share of the bonds, so a formally empty shell has one too.", "What a shell has below the lowest energy that is counted, as in the 2s bands of N, O and F, is left out, so its count can be short.", "Energies are from the valence-band top, and states are counted down to −12 eV, or −17 for Te 5s. A shell may have gaps between its marks, so its centre is a mean and needn't be a level. Weight in a distant band can pull a mark far out, and the centre too.", "The shares of the highest filled and the lowest empty state are means over any states that are degenerate with them. Those within 0.3 eV can differ, since a flatter band nearby can outweigh that state.", "The rest of the states lies in shells that aren't named, such as most elements' outer s, or in no orbital, as between the atoms. Most metals' empty p shells aren't projected on, so their neighbours' counts and shares take in part of that weight.", "The d shell of Sc is wide enough to take in part of the neighbours' states, so its weight in the filled states can be too high.", "These states are calculated without spin–orbit coupling, which would split Te 5p.", "The remaining notes are on the crystal's structure and ground state.", "The gap in r²SCAN is typically 20 to 30% too narrow, by our tests."], "values": {"filled_shells": {"Sc 3d": {"electrons_per_atom": 1.1, "centre_eV": -2.48, "lower_mark_eV": -5.1, "upper_mark_eV": -0.8}, "Te 5s": {"electrons_per_atom": 0.7, "centre_eV": -8.82, "lower_mark_eV": -9.0, "upper_mark_eV": -8.6}, "Te 5p": {"electrons_per_atom": 1.2, "centre_eV": -5.04, "lower_mark_eV": -5.4, "upper_mark_eV": -4.0}, "O 2p": {"electrons_per_atom": 5.0, "centre_eV": -2.05, "lower_mark_eV": -5.0, "upper_mark_eV": -0.4}}, "shares_within_0.3_eV_of_the_valence_band_top_percent": {"O 2p": 96, "Sc 3d": 3, "the rest": 1}, "shares_within_0.3_eV_of_the_conduction_band_bottom_percent": {"Sc 3d": 53, "Te 5s": 24, "O 2p": 20, "the rest": 3}, "shares_of_the_highest_filled_state_percent": {"O 2p": 98, "Sc 3d": 1, "the rest": 1}, "shares_of_the_lowest_empty_state_percent": {"Sc 3d": 54, "Te 5s": 24, "O 2p": 18, "the rest": 4}}, "structure": {"cell": {"a": 8.762, "c": 4.81}, "sites": [["Sc", "3e", 0.3709, 0, 0], ["Sc", "3f", 0.7065, 0, 0.5], ["Te", "1a", 0, 0, 0], ["Te", "2d", "1/3", "2/3", 0.4973], ["O", "6g", 0.0903, 0.2098, 0.2192], ["O", "6g", 0.1244, 0.5806, 0.2735], ["O", "6g", 0.2226, 0.4562, 0.7206]], "relaxed_in": "r²SCAN", "starting_structure": "a calculated one from the Materials Project"}, "ground_state": {"method": "r²SCAN", "program": "our DFT code", "energy_above_hull_meV_per_atom": 0, "magnetic_order": "none"}, "run_times": {"this_property": ["Our DFT code, r²SCAN single point with density of states (27 atoms, 80 k-points, 768-point k-mesh for the density of states): 43 s on 16 vCPUs (AMD EPYC)."]}}